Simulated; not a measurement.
{"material": "amorphous Si₀.₉Hf₀.₁O₂ on 4H-SiC", "family": "amorphous insulators on GaN and silicon carbide", "design": {"channel": "4H-SiC", "host": "Si", "guest": "Hf", "share": 0.1, "nitrogen": 0}, "what": "one periodic stack of amorphous Si₀.₉Hf₀.₁O₂ and 4H-SiC(0001), with two interfaces", "formula": "Hf4C120H24O84Si152", "method": "Quenched from the melt with the learned potential PET-MAD, and partly relaxed in r²SCAN with the channel's inner planes held. The barriers use this stack's line-up, HSE06 edges for the channel, and dielectric-dependent PBE0 edges for the vibrating glass. The channel is two mirrored halves, whose backs are capped with hydrogen and face each other across a gap.", "check_against_measurements": {"summary": "Barriers for holes were compared with 18 photoemission values from three groups, mostly of simple oxides on GaN. A change of insulator within one group's values was 0.63 eV off, against 1.03 eV for predicting no change, but among the metal oxides alone it was hardly better than predicting no change. Barriers for electrons failed the same check (1.6 eV off, no better than no change), and oxynitrides, the interface's own dipole and the other properties are unchecked.", "properties": {"barrier for holes": {"bar": "missed, with an error in a change of 0.63 eV, where 0.5 was allowed and predicting no change gives 1.03", "least_change_taken_as_resolved": "0.65 eV"}}, "failed": {"barrier for electrons": "an error in a change of 1.63 eV, against a bar of 0.50 and 1.60 for predicting no change"}}, "known_limit": "Against 12 measured cases on GaN and SiC, ten of this method's conduction edges were within about 0.8 eV, as often high as low. MgO's was about 3 eV too low, and that of an oxide of Al and Ti 1.5 eV too high. So a change in the barrier for electrons between insulators was no better than predicting none.", "caveats": ["By our own rule, a cell is partly crystallised if its cations' strongest Bragg peak is over half a perfect crystal's. Glassy ones have 0.15 to 0.4 of it, and some lie between.", "The hybrid's gaps of these glasses can miss those of real films by about 2 eV either way. Silica's is 9.9 eV against a measured 8.9 (Afanas'ev and Stesmans, 2000), and MgO's barriers on GaN are 2.3 eV for holes and 0.1 for electrons, against a measured 1.2 and 2.8 (Supardan and colleagues, 2019)."], "against_photoemission": "This very pair wasn't compared. In the check's SiO₂ on 4H-SiC, the insulator's conduction edge over the channel's valence edge is 0.13 eV above one group's measured value, and the barrier for holes is 0.88 eV above one group's measured value. This design may miss by another amount.", "quench_ps": 13.8, "partly_crystallised": false, "strongest_bragg_peak_of_the_cations": 0.192, "barriers_ev": {"electrons": 1.564, "holes": 4.432}, "r2scan_gap_at_one_k_point_ev": 1.413, "largest_force_left_ev_angstrom": 0.047, "structure_from_learned_potential": {"lattice_angstrom": [[9.228, 5.328, 0.0], [-9.228, 5.328, 0.0], [0.0, 0.0, 46.827]], "sites_fractional": [["Si", 0.0005, 0.5018, 0.5852], ["Si", 0.1625, 0.8377, 0.586], ["Si", 0.0001, 0.0006, 0.585], ["Si", 0.17, 0.3346, 0.5854], ["Si", 0.3334, 0.6711, 0.5832], ["Si", 0.3366, 0.1687, 0.5836], ["Si", 0.4969, 0.5009, 0.5851], ["Si", 0.6649, 0.8338, 0.5857], ["Si", 0.5016, 0.9995, 0.5842], ["Si", 0.6638, 0.3326, 0.5832], ["Si", 0.8354, 0.6615, 0.5869], ["Si", 0.8302, 0.1696, 0.5866], ["C", 0.1653, 0.6709, 0.5722], ["C", 0.3332, 0.9987, 0.5721], ["C", 0.1669, 0.1667, 0.5717], ["C", 0.3323, 0.5026, 0.5712], ["C", 0.5019, 0.8346, 0.5703], ["C", 0.499, 0.3368, 0.5706], ["C", 0.6691, 0.667, 0.5739], ["C", 0.8328, 0.0018, 0.5733], ["C", 0.6649, 0.1656, 0.5709], ["C", 0.8339, 0.4994, 0.5713], ["C", 0.9961, 0.832, 0.5719], ["C", 0.0013, 0.3341, 0.5731], ["Si", 0.1661, 0.6676, 0.5316], ["Si", 0.3332, 0.9993, 0.5314], ["Si", 0.1665, 0.1667, 0.5314], ["Si", 0.333, 0.5002, 0.5312], ["Si", 0.5007, 0.8338, 0.5308], ["Si", 0.4997, 0.3341, 0.531], ["Si", 0.6675, 0.6667, 0.5322], ["Si", 0.8329, 0.0004, 0.5321], ["Si", 0.6664, 0.1661, 0.5312], ["Si", 0.8337, 0.5003, 0.5313], ["Si", 0.9989, 0.8325, 0.5316], ["Si", 0.0, 0.3334, 0.5321], ["C", 0.1667, 0.5, 0.5181], ["C", 0.3333, 0.8333, 0.5181], ["C", 0.1667, 1.0, 0.5181], ["C", 0.3333, 0.3333, 0.5181], ["C", 0.5, 0.6667, 0.5181], ["C", 0.5, 0.1667, 0.5181], ["C", 0.6667, 0.5, 0.5181], ["C", 0.8333, 0.8333, 0.5181], ["C", 0.6667, 1.0, 0.5181], ["C", 0.8333, 0.3333, 0.5181], ["C", 0.0, 0.6667, 0.5181], ["C", 0.0, 0.1667, 0.5181], ["Si", 0.1667, 0.5, 0.4777], ["Si", 0.3333, 0.8333, 0.4777], ["Si", 0.1667, 1.0, 0.4777], ["Si", 0.3333, 0.3333, 0.4777], ["Si", 0.5, 0.6667, 0.4777], ["Si", 0.5, 0.1667, 0.4777], ["Si", 0.6667, 0.5, 0.4777], ["Si", 0.8333, 0.8333, 0.4777], ["Si", 0.6667, 1.0, 0.4777], ["Si", 0.8333, 0.3333, 0.4777], ["Si", 0.0, 0.6667, 0.4777], ["Si", 0.0, 0.1667, 0.4777], ["C", 0.1667, 0.6667, 0.4642], ["C", 0.3333, 0.0, 0.4642], ["C", 0.1667, 0.1667, 0.4642], ["C", 0.3333, 0.5, 0.4642], ["C", 0.5, 0.8333, 0.4642], ["C", 0.5, 0.3333, 0.4642], ["C", 0.6667, 0.6667, 0.4642], ["C", 0.8333, 0.0, 0.4642], ["C", 0.6667, 0.1667, 0.4642], ["C", 0.8333, 0.5, 0.4642], ["C", 0.0, 0.8333, 0.4642], ["C", 0.0, 0.3333, 0.4642], ["Si", 0.1667, 0.6667, 0.4239], ["Si", 0.3333, 0.0, 0.4239], ["Si", 0.1667, 0.1667, 0.4239], ["Si", 0.3333, 0.5, 0.4239], ["Si", 0.5, 0.8333, 0.4239], ["Si", 0.5, 0.3333, 0.4239], ["Si", 0.6667, 0.6667, 0.4239], ["Si", 0.8333, 0.0, 0.4239], ["Si", 0.6667, 0.1667, 0.4239], ["Si", 0.8333, 0.5, 0.4239], ["Si", 0.0, 0.8333, 0.4239], ["Si", 0.0, 0.3333, 0.4239], ["C", 1.0, 0.5, 0.4106], ["C", 0.1667, 0.8333, 0.4106], ["C", 0.0, 0.0, 0.4106], ["C", 0.1667, 0.3333, 0.4106], ["C", 0.3333, 0.6667, 0.4106], ["C", 0.3333, 0.1667, 0.4106], ["C", 0.5, 0.5, 0.4106], ["C", 0.6667, 0.8333, 0.4106], ["C", 0.5, 1.0, 0.4106], ["C", 0.6667, 0.3333, 0.4106], ["C", 0.8333, 0.6667, 0.4106], ["C", 0.8333, 0.1667, 0.4106], ["Si", 1.0, 0.5, 0.3701], ["Si", 0.1667, 0.8333, 0.3701], ["Si", 0.0, 0.0, 0.3701], ["Si", 0.1667, 0.3333, 0.3701], ["Si", 0.3333, 0.6667, 0.3701], ["Si", 0.3333, 0.1667, 0.3701], ["Si", 0.5, 0.5, 0.3701], ["Si", 0.6667, 0.8333, 0.3701], ["Si", 0.5, 1.0, 0.3701], ["Si", 0.6667, 0.3333, 0.3701], ["Si", 0.8333, 0.6667, 0.3701], ["Si", 0.8333, 0.1667, 0.3701], ["C", 0.1667, 0.6667, 0.3567], ["C", 0.3333, 0.0, 0.3567], ["C", 0.1667, 0.1667, 0.3567], ["C", 0.3333, 0.5, 0.3567], ["C", 0.5, 0.8333, 0.3567], ["C", 0.5, 0.3333, 0.3567], ["C", 0.6667, 0.6667, 0.3567], ["C", 0.8333, 0.0, 0.3567], ["C", 0.6667, 0.1667, 0.3567], ["C", 0.8333, 0.5, 0.3567], ["C", 0.0, 0.8333, 0.3567], ["C", 0.0, 0.3333, 0.3567], ["H", 0.1667, 0.6667, 0.3338], ["H", 0.3333, 0.0, 0.3338], ["H", 0.1667, 0.1667, 0.3338], ["H", 0.3333, 0.5, 0.3338], ["H", 0.5, 0.8333, 0.3338], ["H", 0.5, 0.3333, 0.3338], ["H", 0.6667, 0.6667, 0.3338], ["H", 0.8333, 0.0, 0.3338], ["H", 0.6667, 0.1667, 0.3338], ["H", 0.8333, 0.5, 0.3338], ["H", 0.0, 0.8333, 0.3338], ["H", 0.0, 0.3333, 0.3338], ["Si", 0.0061, 0.5064, 0.9997], ["Si", 0.1654, 0.8367, 0.9986], ["Si", 0.0022, 0.0035, 0.9978], ["Si", 0.17, 0.341, 0.001], ["Si", 0.338, 0.6741, 0.0011], ["Si", 0.3355, 0.1727, 0.9993], ["Si", 0.5071, 0.507, 0.9998], ["Si", 0.6669, 0.837, 0.0006], ["Si", 0.5007, 0.0023, 0.9987], ["Si", 0.6678, 0.3354, 0.9999], ["Si", 0.8339, 0.6761, 0.9989], ["Si", 0.8383, 0.1735, 0.9996], ["C", 0.1699, 0.6721, 0.0136], ["C", 0.3345, 0.0041, 0.0122], ["C", 0.1679, 0.1716, 0.0125], ["C", 0.3395, 0.5063, 0.0135], ["C", 0.5013, 0.8384, 0.014], ["C", 0.5025, 0.3381, 0.0133], ["C", 0.6692, 0.6714, 0.0141], ["C", 0.8359, 0.0047, 0.0125], ["C", 0.668, 0.1688, 0.0128], ["C", 0.8367, 0.5063, 0.0114], ["C", 0.0003, 0.8371, 0.0131], ["C", 0.0024, 0.339, 0.0141], ["Si", 0.1671, 0.6677, 0.0537], ["Si", 0.3334, 0.0006, 0.053], ["Si", 0.1665, 0.167, 0.0532], ["Si", 0.3348, 0.5012, 0.0539], ["Si", 0.4999, 0.8342, 0.054], ["Si", 0.5002, 0.334, 0.0536], ["Si", 0.6673, 0.6674, 0.0539], ["Si", 0.8342, 0.0009, 0.0532], ["Si", 0.6666, 0.1666, 0.0534], ["Si", 0.8342, 0.5015, 0.053], ["Si", 0.9997, 0.8339, 0.0533], ["Si", 0.0002, 0.3341, 0.054], ["C", 0.1667, 0.5, 0.0671], ["C", 0.3333, 0.8333, 0.0671], ["C", 0.1667, 1.0, 0.0671], ["C", 0.3333, 0.3333, 0.0671], ["C", 0.5, 0.6667, 0.0671], ["C", 0.5, 0.1667, 0.0671], ["C", 0.6667, 0.5, 0.0671], ["C", 0.8333, 0.8333, 0.0671], ["C", 0.6667, 1.0, 0.0671], ["C", 0.8333, 0.3333, 0.0671], ["C", 0.0, 0.6667, 0.0671], ["C", 0.0, 0.1667, 0.0671], ["Si", 0.1667, 0.5, 0.1075], ["Si", 0.3333, 0.8333, 0.1075], ["Si", 0.1667, 1.0, 0.1075], ["Si", 0.3333, 0.3333, 0.1075], ["Si", 0.5, 0.6667, 0.1075], ["Si", 0.5, 0.1667, 0.1075], ["Si", 0.6667, 0.5, 0.1075], ["Si", 0.8333, 0.8333, 0.1075], ["Si", 0.6667, 1.0, 0.1075], ["Si", 0.8333, 0.3333, 0.1075], ["Si", 0.0, 0.6667, 0.1075], ["Si", 0.0, 0.1667, 0.1075], ["C", 0.1667, 0.6667, 0.121], ["C", 0.3333, 0.0, 0.121], ["C", 0.1667, 0.1667, 0.121], ["C", 0.3333, 0.5, 0.121], ["C", 0.5, 0.8333, 0.121], ["C", 0.5, 0.3333, 0.121], ["C", 0.6667, 0.6667, 0.121], ["C", 0.8333, 0.0, 0.121], ["C", 0.6667, 0.1667, 0.121], ["C", 0.8333, 0.5, 0.121], ["C", 0.0, 0.8333, 0.121], ["C", 0.0, 0.3333, 0.121], ["Si", 0.1667, 0.6667, 0.1613], ["Si", 0.3333, 0.0, 0.1613], ["Si", 0.1667, 0.1667, 0.1613], ["Si", 0.3333, 0.5, 0.1613], ["Si", 0.5, 0.8333, 0.1613], ["Si", 0.5, 0.3333, 0.1613], ["Si", 0.6667, 0.6667, 0.1613], ["Si", 0.8333, 0.0, 0.1613], ["Si", 0.6667, 0.1667, 0.1613], ["Si", 0.8333, 0.5, 0.1613], ["Si", 0.0, 0.8333, 0.1613], ["Si", 0.0, 0.3333, 0.1613], ["C", 1.0, 0.5, 0.1746], ["C", 0.1667, 0.8333, 0.1746], ["C", 0.0, 0.0, 0.1746], ["C", 0.1667, 0.3333, 0.1746], ["C", 0.3333, 0.6667, 0.1746], ["C", 0.3333, 0.1667, 0.1746], ["C", 0.5, 0.5, 0.1746], ["C", 0.6667, 0.8333, 0.1746], ["C", 0.5, 1.0, 0.1746], ["C", 0.6667, 0.3333, 0.1746], ["C", 0.8333, 0.6667, 0.1746], ["C", 0.8333, 0.1667, 0.1746], ["Si", 1.0, 0.5, 0.2151], ["Si", 0.1667, 0.8333, 0.2151], ["Si", 0.0, 0.0, 0.2151], ["Si", 0.1667, 0.3333, 0.2151], ["Si", 0.3333, 0.6667, 0.2151], ["Si", 0.3333, 0.1667, 0.2151], ["Si", 0.5, 0.5, 0.2151], ["Si", 0.6667, 0.8333, 0.2151], ["Si", 0.5, 1.0, 0.2151], ["Si", 0.6667, 0.3333, 0.2151], ["Si", 0.8333, 0.6667, 0.2151], ["Si", 0.8333, 0.1667, 0.2151], ["C", 0.1667, 0.6667, 0.2285], ["C", 0.3333, 0.0, 0.2285], ["C", 0.1667, 0.1667, 0.2285], ["C", 0.3333, 0.5, 0.2285], ["C", 0.5, 0.8333, 0.2285], ["C", 0.5, 0.3333, 0.2285], ["C", 0.6667, 0.6667, 0.2285], ["C", 0.8333, 0.0, 0.2285], ["C", 0.6667, 0.1667, 0.2285], ["C", 0.8333, 0.5, 0.2285], ["C", 0.0, 0.8333, 0.2285], ["C", 0.0, 0.3333, 0.2285], ["H", 0.1667, 0.6667, 0.2514], ["H", 0.3333, 0.0, 0.2514], ["H", 0.1667, 0.1667, 0.2514], ["H", 0.3333, 0.5, 0.2514], ["H", 0.5, 0.8333, 0.2514], ["H", 0.5, 0.3333, 0.2514], ["H", 0.6667, 0.6667, 0.2514], ["H", 0.8333, 0.0, 0.2514], ["H", 0.6667, 0.1667, 0.2514], ["H", 0.8333, 0.5, 0.2514], ["H", 0.0, 0.8333, 0.2514], ["H", 0.0, 0.3333, 0.2514], ["O", 0.8335, 0.9104, 0.7675], ["Si", 0.0786, 0.9319, 0.642], ["Si", 0.637, 0.1618, 0.8306], ["O", 0.734, 0.1956, 0.8001], ["Si", 0.8756, 0.887, 0.6962], ["O", 0.5072, 0.9816, 0.6202], ["O", 0.2401, 0.14, 0.8421], ["O", 0.0898, 0.7657, 0.9039], ["O", 0.5811, 0.0069, 0.8438], ["O", 0.2931, 0.8325, 0.8099], ["O", 0.1936, 0.3394, 0.6202], ["Si", 0.9293, 0.5848, 0.7546], ["O", 0.836, 0.1581, 0.751], ["O", 0.6967, 0.879, 0.8724], ["Si", 0.3089, 0.978, 0.7287], ["Hf", 0.0539, 0.8851, 0.9328], ["Si", 0.0957, 0.4142, 0.8128], ["O", 0.5002, 0.1617, 0.6629], ["O", 0.8558, 0.1944, 0.9653], ["Si", 0.7582, 0.739, 0.7764], ["O", 0.9826, 0.6144, 0.7216], ["O", 0.6479, 0.8222, 0.9665], ["O", 0.3127, 0.5225, 0.6616], ["O", 0.2996, 0.32, 0.9215], ["O", 0.0236, 0.3607, 0.7812], ["Si", 0.492, 0.829, 0.6326], ["O", 0.6035, 0.6745, 0.7589], ["O", 0.3284, 0.6662, 0.9648], ["O", 0.4676, 0.8607, 0.8963], ["O", 0.3641, 0.3165, 0.6622], ["O", 0.0648, 0.662, 0.7765], ["Si", 0.2904, 0.7108, 0.832], ["O", 0.2516, 0.0866, 0.7379], ["Si", 0.1059, 0.6993, 0.6974], ["O", 0.9742, 0.4278, 0.8298], ["O", 0.6374, 0.8296, 0.6209], ["O", 0.9329, 0.0256, 0.7163], ["O", 0.507, 0.1898, 0.8219], ["O", 0.336, 0.219, 0.7878], ["O", 0.7388, 0.1277, 0.6829], ["Si", 0.6648, 0.3389, 0.9312], ["O", 0.7001, 0.5025, 0.9234], ["Si", 0.3654, 0.1721, 0.6522], ["Si", 0.0513, 0.6995, 0.8733], ["Si", 0.198, 0.8261, 0.7831], ["O", 0.7663, 0.7297, 0.8103], ["O", 0.7804, 0.5092, 0.8292], ["O", 0.1963, 0.3476, 0.875], ["O", 0.0079, 0.9978, 0.9638], ["Si", 0.3422, 0.1984, 0.9305], ["O", 0.6279, 0.6988, 0.9185], ["O", 0.7171, 0.6578, 0.8664], ["O", 0.4671, 0.8042, 0.667], ["Si", 0.9213, 0.5673, 0.6428], ["O", 0.9825, 0.7616, 0.8482], ["O", 0.5284, 0.5195, 0.9645], ["O", 0.9244, 0.5288, 0.8768], ["Si", 0.3366, 0.418, 0.6407], ["O", 0.2089, 0.0391, 0.6624], ["O", 0.7828, 0.2965, 0.9202], ["O", 0.6572, 0.3278, 0.617], ["O", 0.0802, 0.1471, 0.7642], ["Si", 0.6669, 0.6086, 0.9432], ["O", 0.4497, 0.6275, 0.7099], ["Hf", 0.5466, 0.8751, 0.9363], ["Si", 0.2373, 0.2934, 0.847], ["O", 0.2188, 0.6413, 0.697], ["O", 0.145, 0.8533, 0.6211], ["O", 0.8955, 0.8599, 0.9054], ["O", 0.6642, 0.3304, 0.9656], ["O", 0.2006, 0.5044, 0.9192], ["O", 0.1963, 0.8701, 0.7049], ["O", 0.0043, 0.5175, 0.6201], ["Si", 0.8536, 0.2868, 0.7761], ["O", 0.4753, 0.0748, 0.7194], ["O", 0.9427, 0.8748, 0.6678], ["O", 0.442, 0.7417, 0.8448], ["O", 0.3484, 0.696, 0.6179], ["O", 0.5019, 0.2358, 0.919], ["O", 0.8536, 0.649, 0.6225], ["Si", 0.362, 0.6499, 0.6839], ["O", 0.7323, 0.2721, 0.8553], ["O", 0.346, 0.1681, 0.6178], ["O", 0.1496, 0.8288, 0.9645], ["O", 0.82, 0.4313, 0.6627], ["Si", 0.1716, 0.3439, 0.9093], ["O", 0.5008, 0.9872, 0.9639], ["Si", 0.8458, 0.1913, 0.9307], ["O", 0.0013, 0.2349, 0.9161], ["Si", 0.3841, 0.2323, 0.8215], ["O", 0.3044, 0.8781, 0.7553], ["O", 0.4061, 0.3873, 0.8337], ["O", 0.7314, 0.7509, 0.7067], ["Si", 0.1823, 0.5183, 0.9529], ["O", 0.8327, 0.6598, 0.7599], ["Si", 0.202, 0.0996, 0.77], ["Si", 0.8534, 0.4357, 0.849], ["O", 0.2211, 0.0522, 0.9165], ["O", 0.0357, 0.5138, 0.9646], ["O", 0.817, 0.6874, 0.9633], ["Si", 0.5928, 0.7309, 0.7276], ["O", 0.8148, 0.1774, 0.6208], ["O", 0.2399, 0.5683, 0.8119], ["O", 0.1848, 0.6959, 0.8574], ["O", 0.1227, 0.2872, 0.8233], ["Hf", 0.7019, 0.2296, 0.6487], ["Si", 0.9223, 0.0595, 0.751], ["Si", 0.5458, 0.8749, 0.8662], ["O", 0.6124, 0.8903, 0.7283], ["Hf", 0.6597, 0.0843, 0.7194], ["O", 0.1349, 0.9388, 0.7846], ["Si", 0.7419, 0.7787, 0.8908], ["Si", 0.8118, 0.6698, 0.8389], ["O", 0.3425, 0.1859, 0.965], ["O", 0.1777, 0.3741, 0.9666], ["O", 0.8294, 0.4061, 0.7588], ["O", 0.0082, 0.9976, 0.6201], ["O", 0.4784, 0.4992, 0.6199], ["O", 0.7278, 0.0294, 0.922], ["O", 0.035, 0.6874, 0.6661]]}, "structure_after_r2scan": {"lattice_angstrom": [[9.228, 5.328, 0.0], [-9.228, 5.328, 0.0], [0.0, 0.0, 46.827]], "sites_fractional": [["Si", 0.9991, 0.4981, 0.5851], ["Si", 0.1611, 0.834, 0.5861], ["Si", 0.9997, 0.9984, 0.5852], ["Si", 0.168, 0.3317, 0.5851], ["Si", 0.3323, 0.6686, 0.5834], ["Si", 0.3351, 0.1659, 0.5841], ["Si", 0.495, 0.4978, 0.5855], ["Si", 0.6647, 0.8313, 0.5856], ["Si", 0.5009, 0.9974, 0.5845], ["Si", 0.6622, 0.3292, 0.5835], ["Si", 0.8338, 0.6575, 0.5872], ["Si", 0.8296, 0.1667, 0.5868], ["C", 0.1643, 0.668, 0.5724], ["C", 0.3323, 0.9965, 0.5725], ["C", 0.1662, 0.1645, 0.5718], ["C", 0.3313, 0.5005, 0.5714], ["C", 0.501, 0.8326, 0.5705], ["C", 0.4977, 0.3342, 0.5711], ["C", 0.6676, 0.6639, 0.5743], ["C", 0.8325, 0.9995, 0.5734], ["C", 0.6642, 0.1632, 0.571], ["C", 0.8323, 0.4961, 0.5714], ["C", 0.995, 0.8293, 0.5722], ["C", 0.0, 0.3313, 0.573], ["Si", 0.166, 0.6672, 0.5316], ["Si", 0.3331, 0.9989, 0.5316], ["Si", 0.1665, 0.1663, 0.5314], ["Si", 0.3329, 0.4999, 0.5313], ["Si", 0.5006, 0.8336, 0.5309], ["Si", 0.4994, 0.3337, 0.5312], ["Si", 0.6673, 0.666, 0.5323], ["Si", 0.833, 1.0, 0.5321], ["Si", 0.6662, 0.1656, 0.5312], ["Si", 0.8333, 0.4996, 0.5314], ["Si", 0.9986, 0.832, 0.5317], ["Si", 0.9998, 0.3327, 0.532], ["C", 0.1667, 0.5, 0.5181], ["C", 0.3333, 0.8333, 0.5181], ["C", 0.1667, 1.0, 0.5181], ["C", 0.3333, 0.3333, 0.5181], ["C", 0.5, 0.6667, 0.5181], ["C", 0.5, 0.1667, 0.5181], ["C", 0.6667, 0.5, 0.5181], ["C", 0.8333, 0.8333, 0.5181], ["C", 0.6667, 1.0, 0.5181], ["C", 0.8333, 0.3333, 0.5181], ["C", 0.0, 0.6667, 0.5181], ["C", 0.0, 0.1667, 0.5181], ["Si", 0.1667, 0.5, 0.4777], ["Si", 0.3333, 0.8333, 0.4777], ["Si", 0.1667, 1.0, 0.4777], ["Si", 0.3333, 0.3333, 0.4777], ["Si", 0.5, 0.6667, 0.4777], ["Si", 0.5, 0.1667, 0.4777], ["Si", 0.6667, 0.5, 0.4777], ["Si", 0.8333, 0.8333, 0.4777], ["Si", 0.6667, 1.0, 0.4777], ["Si", 0.8333, 0.3333, 0.4777], ["Si", 0.0, 0.6667, 0.4777], ["Si", 0.0, 0.1667, 0.4777], ["C", 0.1667, 0.6667, 0.4642], ["C", 0.3333, 0.0, 0.4642], ["C", 0.1667, 0.1667, 0.4642], ["C", 0.3333, 0.5, 0.4642], ["C", 0.5, 0.8333, 0.4642], ["C", 0.5, 0.3333, 0.4642], ["C", 0.6667, 0.6667, 0.4642], ["C", 0.8333, 0.0, 0.4642], ["C", 0.6667, 0.1667, 0.4642], ["C", 0.8333, 0.5, 0.4642], ["C", 0.0, 0.8333, 0.4642], ["C", 0.0, 0.3333, 0.4642], ["Si", 0.1667, 0.6667, 0.4239], ["Si", 0.3333, 0.0, 0.4239], ["Si", 0.1667, 0.1667, 0.4239], ["Si", 0.3333, 0.5, 0.4239], ["Si", 0.5, 0.8333, 0.4239], ["Si", 0.5, 0.3333, 0.4239], ["Si", 0.6667, 0.6667, 0.4239], ["Si", 0.8333, 0.0, 0.4239], ["Si", 0.6667, 0.1667, 0.4239], ["Si", 0.8333, 0.5, 0.4239], ["Si", 0.0, 0.8333, 0.4239], ["Si", 0.0, 0.3333, 0.4239], ["C", 1.0, 0.5, 0.4106], ["C", 0.1667, 0.8333, 0.4106], ["C", 0.0, 0.0, 0.4106], ["C", 0.1667, 0.3333, 0.4106], ["C", 0.3333, 0.6667, 0.4106], ["C", 0.3333, 0.1667, 0.4106], ["C", 0.5, 0.5, 0.4106], ["C", 0.6667, 0.8333, 0.4106], ["C", 0.5, 1.0, 0.4106], ["C", 0.6667, 0.3333, 0.4106], ["C", 0.8333, 0.6667, 0.4106], ["C", 0.8333, 0.1667, 0.4106], ["Si", 1.0, 0.5, 0.3701], ["Si", 0.1667, 0.8333, 0.3701], ["Si", 0.0, 0.0, 0.3701], ["Si", 0.1667, 0.3333, 0.3701], ["Si", 0.3333, 0.6667, 0.3701], ["Si", 0.3333, 0.1667, 0.3701], ["Si", 0.5, 0.5, 0.3701], ["Si", 0.6667, 0.8333, 0.3701], ["Si", 0.5, 1.0, 0.3701], ["Si", 0.6667, 0.3333, 0.3701], ["Si", 0.8333, 0.6667, 0.3701], ["Si", 0.8333, 0.1667, 0.3701], ["C", 0.1667, 0.6667, 0.3567], ["C", 0.3333, 0.0, 0.3567], ["C", 0.1667, 0.1667, 0.3567], ["C", 0.3333, 0.5, 0.3567], ["C", 0.5, 0.8333, 0.3567], ["C", 0.5, 0.3333, 0.3567], ["C", 0.6667, 0.6667, 0.3567], ["C", 0.8333, 0.0, 0.3567], ["C", 0.6667, 0.1667, 0.3567], ["C", 0.8333, 0.5, 0.3567], ["C", 0.0, 0.8333, 0.3567], ["C", 0.0, 0.3333, 0.3567], ["H", 0.1667, 0.6667, 0.3338], ["H", 0.3333, 0.0, 0.3338], ["H", 0.1667, 0.1667, 0.3338], ["H", 0.3333, 0.5, 0.3338], ["H", 0.5, 0.8333, 0.3338], ["H", 0.5, 0.3333, 0.3338], ["H", 0.6667, 0.6667, 0.3338], ["H", 0.8333, 0.0, 0.3338], ["H", 0.6667, 0.1667, 0.3338], ["H", 0.8333, 0.5, 0.3338], ["H", 0.0, 0.8333, 0.3338], ["H", 0.0, 0.3333, 0.3338], ["Si", 0.0047, 0.5029, 1.0], ["Si", 0.1642, 0.833, 0.999], ["Si", 0.0012, 0.9996, 0.9979], ["Si", 0.1686, 0.3373, 0.0013], ["Si", 0.3363, 0.6701, 0.0014], ["Si", 0.3345, 0.1691, 0.9998], ["Si", 0.5056, 0.503, 0.0003], ["Si", 0.6658, 0.8333, 0.0007], ["Si", 0.4998, 0.9991, 0.9991], ["Si", 0.6663, 0.3317, 0.0004], ["Si", 0.8327, 0.6719, 0.9995], ["Si", 0.8366, 0.1696, 0.0], ["C", 0.1688, 0.6691, 0.0137], ["C", 0.3334, 0.0008, 0.0123], ["C", 0.1669, 0.1685, 0.0125], ["C", 0.3383, 0.5031, 0.0136], ["C", 0.5004, 0.835, 0.014], ["C", 0.5014, 0.3347, 0.0135], ["C", 0.6682, 0.6684, 0.0142], ["C", 0.8349, 0.0014, 0.0124], ["C", 0.6673, 0.166, 0.013], ["C", 0.8354, 0.5029, 0.0115], ["C", 0.9994, 0.834, 0.0132], ["C", 0.0009, 0.3355, 0.0141], ["Si", 0.167, 0.6673, 0.0538], ["Si", 0.3332, 0.9998, 0.0531], ["Si", 0.1661, 0.1665, 0.0532], ["Si", 0.3347, 0.5006, 0.0539], ["Si", 0.4997, 0.8336, 0.054], ["Si", 0.5, 0.3334, 0.0537], ["Si", 0.6672, 0.667, 0.054], ["Si", 0.8339, 0.0001, 0.0531], ["Si", 0.6663, 0.1659, 0.0535], ["Si", 0.8341, 0.5009, 0.0531], ["Si", 0.9995, 0.8333, 0.0533], ["Si", 0.9998, 0.3335, 0.0539], ["C", 0.1667, 0.5, 0.0671], ["C", 0.3333, 0.8333, 0.0671], ["C", 0.1667, 1.0, 0.0671], ["C", 0.3333, 0.3333, 0.0671], ["C", 0.5, 0.6667, 0.0671], ["C", 0.5, 0.1667, 0.0671], ["C", 0.6667, 0.5, 0.0671], ["C", 0.8333, 0.8333, 0.0671], ["C", 0.6667, 1.0, 0.0671], ["C", 0.8333, 0.3333, 0.0671], ["C", 0.0, 0.6667, 0.0671], ["C", 0.0, 0.1667, 0.0671], ["Si", 0.1667, 0.5, 0.1075], ["Si", 0.3333, 0.8333, 0.1075], ["Si", 0.1667, 1.0, 0.1075], ["Si", 0.3333, 0.3333, 0.1075], ["Si", 0.5, 0.6667, 0.1075], ["Si", 0.5, 0.1667, 0.1075], ["Si", 0.6667, 0.5, 0.1075], ["Si", 0.8333, 0.8333, 0.1075], ["Si", 0.6667, 1.0, 0.1075], ["Si", 0.8333, 0.3333, 0.1075], ["Si", 0.0, 0.6667, 0.1075], ["Si", 0.0, 0.1667, 0.1075], ["C", 0.1667, 0.6667, 0.121], ["C", 0.3333, 0.0, 0.121], ["C", 0.1667, 0.1667, 0.121], ["C", 0.3333, 0.5, 0.121], ["C", 0.5, 0.8333, 0.121], ["C", 0.5, 0.3333, 0.121], ["C", 0.6667, 0.6667, 0.121], ["C", 0.8333, 0.0, 0.121], ["C", 0.6667, 0.1667, 0.121], ["C", 0.8333, 0.5, 0.121], ["C", 0.0, 0.8333, 0.121], ["C", 0.0, 0.3333, 0.121], ["Si", 0.1667, 0.6667, 0.1613], ["Si", 0.3333, 0.0, 0.1613], ["Si", 0.1667, 0.1667, 0.1613], ["Si", 0.3333, 0.5, 0.1613], ["Si", 0.5, 0.8333, 0.1613], ["Si", 0.5, 0.3333, 0.1613], ["Si", 0.6667, 0.6667, 0.1613], ["Si", 0.8333, 0.0, 0.1613], ["Si", 0.6667, 0.1667, 0.1613], ["Si", 0.8333, 0.5, 0.1613], ["Si", 0.0, 0.8333, 0.1613], ["Si", 0.0, 0.3333, 0.1613], ["C", 1.0, 0.5, 0.1746], ["C", 0.1667, 0.8333, 0.1746], ["C", 0.0, 0.0, 0.1746], ["C", 0.1667, 0.3333, 0.1746], ["C", 0.3333, 0.6667, 0.1746], ["C", 0.3333, 0.1667, 0.1746], ["C", 0.5, 0.5, 0.1746], ["C", 0.6667, 0.8333, 0.1746], ["C", 0.5, 1.0, 0.1746], ["C", 0.6667, 0.3333, 0.1746], ["C", 0.8333, 0.6667, 0.1746], ["C", 0.8333, 0.1667, 0.1746], ["Si", 1.0, 0.5, 0.2151], ["Si", 0.1667, 0.8333, 0.2151], ["Si", 0.0, 0.0, 0.2151], ["Si", 0.1667, 0.3333, 0.2151], ["Si", 0.3333, 0.6667, 0.2151], ["Si", 0.3333, 0.1667, 0.2151], ["Si", 0.5, 0.5, 0.2151], ["Si", 0.6667, 0.8333, 0.2151], ["Si", 0.5, 1.0, 0.2151], ["Si", 0.6667, 0.3333, 0.2151], ["Si", 0.8333, 0.6667, 0.2151], ["Si", 0.8333, 0.1667, 0.2151], ["C", 0.1667, 0.6667, 0.2285], ["C", 0.3333, 0.0, 0.2285], ["C", 0.1667, 0.1667, 0.2285], ["C", 0.3333, 0.5, 0.2285], ["C", 0.5, 0.8333, 0.2285], ["C", 0.5, 0.3333, 0.2285], ["C", 0.6667, 0.6667, 0.2285], ["C", 0.8333, 0.0, 0.2285], ["C", 0.6667, 0.1667, 0.2285], ["C", 0.8333, 0.5, 0.2285], ["C", 0.0, 0.8333, 0.2285], ["C", 0.0, 0.3333, 0.2285], ["H", 0.1667, 0.6667, 0.2514], ["H", 0.3333, 0.0, 0.2514], ["H", 0.1667, 0.1667, 0.2514], ["H", 0.3333, 0.5, 0.2514], ["H", 0.5, 0.8333, 0.2514], ["H", 0.5, 0.3333, 0.2514], ["H", 0.6667, 0.6667, 0.2514], ["H", 0.8333, 0.0, 0.2514], ["H", 0.6667, 0.1667, 0.2514], ["H", 0.8333, 0.5, 0.2514], ["H", 0.0, 0.8333, 0.2514], ["H", 0.0, 0.3333, 0.2514], ["O", 0.8272, 0.8714, 0.7668], ["Si", 0.0777, 0.9264, 0.6418], ["Si", 0.6251, 0.1317, 0.832], ["O", 0.72, 0.1611, 0.8014], ["Si", 0.8759, 0.8625, 0.6958], ["O", 0.5081, 0.9799, 0.6209], ["O", 0.2332, 0.1133, 0.8471], ["O", 0.0801, 0.746, 0.9044], ["O", 0.5614, 0.974, 0.8441], ["O", 0.2749, 0.7888, 0.81], ["O", 0.1874, 0.3342, 0.62], ["Si", 0.9158, 0.5412, 0.754], ["O", 0.8225, 0.1184, 0.7524], ["O", 0.6872, 0.8574, 0.8723], ["Si", 0.2889, 0.9395, 0.7294], ["Hf", 0.0479, 0.8716, 0.9334], ["Si", 0.0798, 0.3744, 0.8152], ["O", 0.4966, 0.1616, 0.6643], ["O", 0.8505, 0.1852, 0.9655], ["Si", 0.7486, 0.6997, 0.7753], ["O", 0.9722, 0.563, 0.7212], ["O", 0.6454, 0.8151, 0.9665], ["O", 0.3013, 0.5152, 0.6614], ["O", 0.2912, 0.3061, 0.9224], ["O", 0.0083, 0.322, 0.7836], ["Si", 0.4933, 0.8254, 0.6326], ["O", 0.5954, 0.6411, 0.7574], ["O", 0.3268, 0.6609, 0.9647], ["O", 0.4571, 0.836, 0.897], ["O", 0.3522, 0.3087, 0.6626], ["O", 0.049, 0.6191, 0.7764], ["Si", 0.2762, 0.6737, 0.8333], ["O", 0.2597, 0.065, 0.741], ["Si", 0.0914, 0.6722, 0.6982], ["O", 0.9612, 0.3922, 0.8323], ["O", 0.638, 0.8267, 0.6209], ["O", 0.931, 0.9979, 0.7166], ["O", 0.4981, 0.1648, 0.8239], ["O", 0.3139, 0.177, 0.7918], ["O", 0.728, 0.1133, 0.6836], ["Si", 0.6601, 0.3295, 0.9319], ["O", 0.6984, 0.4936, 0.924], ["Si", 0.3601, 0.1669, 0.6528], ["Si", 0.0411, 0.6728, 0.8743], ["Si", 0.1815, 0.7834, 0.783], ["O", 0.7558, 0.6898, 0.8092], ["O", 0.7675, 0.4749, 0.8313], ["O", 0.189, 0.3323, 0.8759], ["O", 0.0063, 0.9894, 0.9636], ["Si", 0.3367, 0.1863, 0.9312], ["O", 0.6239, 0.6855, 0.9187], ["O", 0.7102, 0.637, 0.8665], ["O", 0.4732, 0.7975, 0.6669], ["Si", 0.9145, 0.5532, 0.6425], ["O", 0.9722, 0.73, 0.8482], ["O", 0.5273, 0.5127, 0.965], ["O", 0.9143, 0.5016, 0.8785], ["Si", 0.329, 0.4119, 0.6406], ["O", 0.2064, 0.0286, 0.6632], ["O", 0.7765, 0.2856, 0.9207], ["O", 0.6512, 0.3181, 0.6174], ["O", 0.0683, 0.1094, 0.7653], ["Si", 0.6651, 0.5997, 0.9437], ["O", 0.4487, 0.6103, 0.7084], ["Hf", 0.5398, 0.8636, 0.9373], ["Si", 0.2256, 0.2651, 0.8493], ["O", 0.2304, 0.6505, 0.6982], ["O", 0.1415, 0.8446, 0.6215], ["O", 0.8904, 0.8441, 0.9048], ["O", 0.6606, 0.3231, 0.9661], ["O", 0.1957, 0.4942, 0.9193], ["O", 0.1487, 0.8373, 0.7094], ["O", 0.0007, 0.5077, 0.62], ["Si", 0.8399, 0.2466, 0.7772], ["O", 0.4485, 0.0135, 0.7161], ["O", 0.9407, 0.858, 0.6666], ["O", 0.4296, 0.7093, 0.8461], ["O", 0.3483, 0.6944, 0.6182], ["O", 0.4972, 0.2274, 0.9196], ["O", 0.8489, 0.6382, 0.6228], ["Si", 0.3633, 0.6443, 0.6835], ["O", 0.7212, 0.2387, 0.8572], ["O", 0.3412, 0.1625, 0.6185], ["O", 0.1467, 0.8218, 0.9648], ["O", 0.8128, 0.4167, 0.6624], ["Si", 0.1647, 0.3322, 0.9103], ["O", 0.4999, 0.9814, 0.9643], ["Si", 0.8378, 0.1793, 0.9312], ["O", 0.9943, 0.224, 0.9167], ["Si", 0.3707, 0.2004, 0.8247], ["O", 0.2891, 0.838, 0.7554], ["O", 0.3919, 0.3575, 0.8352], ["O", 0.7338, 0.7234, 0.7063], ["Si", 0.1798, 0.513, 0.953], ["O", 0.8199, 0.6177, 0.7585], ["Si", 0.1895, 0.0622, 0.7718], ["Si", 0.8418, 0.4035, 0.8512], ["O", 0.2169, 0.0382, 0.9173], ["O", 0.0344, 0.5094, 0.9648], ["O", 0.816, 0.6814, 0.9634], ["Si", 0.5934, 0.7054, 0.7263], ["O", 0.8135, 0.1716, 0.621], ["O", 0.2258, 0.5271, 0.8147], ["O", 0.1735, 0.665, 0.8588], ["O", 0.1049, 0.2461, 0.8258], ["Hf", 0.6936, 0.2163, 0.6484], ["Si", 0.9118, 0.0236, 0.7513], ["Si", 0.5324, 0.8458, 0.867], ["O", 0.6211, 0.8684, 0.7272], ["Hf", 0.646, 0.0562, 0.7193], ["O", 0.119, 0.8968, 0.7844], ["Si", 0.7357, 0.7601, 0.8907], ["Si", 0.8013, 0.6384, 0.8392], ["O", 0.3401, 0.1781, 0.9654], ["O", 0.1759, 0.3701, 0.9669], ["O", 0.8148, 0.3634, 0.7591], ["O", 0.0095, 0.9955, 0.6204], ["O", 0.4731, 0.4935, 0.6205], ["O", 0.7197, 0.0181, 0.922], ["O", 0.0284, 0.6651, 0.6667]]}, "definitions": "The barrier for holes is the channel's valence edge less the insulator's, and that for electrons is the insulator's conduction edge less the channel's. By our own rule, the glass's valence edge passes over one filled level for every 20 anions, which in oxides usually puts it 0.2 to 0.7 eV under the highest, and with nitrogen can put it further. Its conduction edge passes over up to as many empty levels that are spread over fewer than ten atoms.", "run_times": ["r²SCAN and HSE06 on the channel's crystal (8 atoms): 8 s on 16 vCPUs (Intel Xeon).", "melt, quench and vibrations of the glass with PET-MAD, 6 runs (114 atoms): 2,569 to 2,647 s each on 4 vCPUs (AMD EPYC).", "r²SCAN relaxation of the glass in the DFT code, 6 runs (114 atoms): 123 to 323 s each on 16 vCPUs (AMD EPYC, Intel Xeon).", "levels of the glass in the DFT code, once with HSE06 and twice with dielectric-dependent PBE0, 6 runs (114 atoms): 223 to 369 s each on 16 vCPUs (AMD EPYC, Intel Xeon).", "melt and quench of the insulator on the channel with PET-MAD, 10 runs (288 atoms): 881 to 2,048 s each on 16 vCPUs (AMD EPYC, Intel Xeon).", "r²SCAN relaxation of the stack in the DFT code, 10 runs (384 atoms): 214 to 573 s each on 16 vCPUs (AMD EPYC, Intel Xeon)."]}